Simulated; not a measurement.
{"series": "CCCHCC*, on the clean faces of conductors", "what_changes": "the face", "about": "These values are gathered from the members' own records, and the series may have further members that aren't given here. A pair of members is compared in the methods that have both. The methods disagree on it if two put it in opposite orders, each by more than any stated margin, and it's otherwise too close to tell if one is within that margin. Signs are counted likewise. A percentage is null where the mean size is within the margin. Agreement between methods doesn't show that they're right.", "quantities": [{"quantity": "the energy of 5 CH4(g) → CCCHCC* + 9.5 H2(g), in eV", "methods_and_checks": ["Plane-wave PAW DFT. rev-vdW-DF2 made the structures and vibrations, from starts that learned potentials proposed, and r²SCAN+rVV10, optB88-vdW and RPBE are single points on those structures. optB88-vdW is close kin to rev-vdW-DF2, so their agreement shows little, and RPBE has no dispersion, so it binds large fragments too weakly. A star marks what is adsorbed. Each fragment is alone in its cell on a clean face, where a film that grows is crowded and rough. Energies are electronic, with no zero-point energy unless they say so. Against 9 binding energies of H, O and small molecules on Ru, Rh and Ir, derived from measurements, the mean absolute error was 0.33 eV (29% of the mean size) in rev-vdW-DF2, 0.49 (43%) in r²SCAN+rVV10, 0.33 (29%) in optB88-vdW and 0.29 (25%) in RPBE. In rev-vdW-DF2, all of them were too strong. RPBE's error is mostly that of NH₃ and two alkanes, which it binds too weakly or not at all. In rev-vdW-DF2, 7 differences between them of over 0.2 eV (0.61 on average) were 25% off, and 100% had the right sign. So rev-vdW-DF2 missed our pass mark (0.2 eV and 25%, with differences under 50% off and 85% right in sign). Trends between faces are barely tested. No measured case had a halogen, a precursor or a large ligand, or was on Mo or a compound."], "members": [{"member": "CoAl(110)", "rev-vdW-DF2": 6.93, "r²SCAN+rVV10": 7.49, "optB88-vdW": 7.05, "RPBE": 8.46}, {"member": "NiAl(110)", "rev-vdW-DF2": 8.42, "r²SCAN+rVV10": 9.02, "optB88-vdW": 8.46, "RPBE": 9.96}, {"member": "RhAl(110)", "rev-vdW-DF2": 8.26, "r²SCAN+rVV10": 9.04, "optB88-vdW": 8.27, "RPBE": 9.72}, {"member": "Ru(10-11)", "rev-vdW-DF2": 5.31, "r²SCAN+rVV10": 5.89, "optB88-vdW": 5.6, "RPBE": 7.04}, {"member": "RuAl(110)", "rev-vdW-DF2": 6.74, "r²SCAN+rVV10": 7.26, "optB88-vdW": 6.89, "RPBE": 8.37}, {"member": "ScSi(010)", "rev-vdW-DF2": 7.59, "r²SCAN+rVV10": 8.48, "optB88-vdW": 7.37, "RPBE": 8.88}, {"member": "θ-CuAl₂(001)", "rev-vdW-DF2": 8.12, "r²SCAN+rVV10": 8.84, "optB88-vdW": 7.89, "RPBE": 9.2}, {"member": "θ-CuAl₂(101)", "rev-vdW-DF2": 8.49, "r²SCAN+rVV10": 9.31, "optB88-vdW": 8.35, "RPBE": 10.0}], "agreement": {"margin": 0.05, "all methods but RPBE": {"on_each_member's_sign": {"agree": 8, "disagree": 0}, "on_each_pair's_order": {"agree": 26, "disagree": 1, "too_close_to_tell": 1}}, "all methods": {"on_each_member's_sign": {"agree": 8, "disagree": 0}, "on_each_pair's_order": {"agree": 26, "disagree": 1, "too_close_to_tell": 1}}, "r²SCAN+rVV10 against rev-vdW-DF2": {"on_each_member's_sign": {"agree": 8, "disagree": 0}, "on_each_pair's_order": {"agree": 27, "disagree": 0, "too_close_to_tell": 1}, "mean_difference": 0.684, "mean_absolute_difference_as_percent_of_the_mean_size": 9.1, "mean_absolute_difference_in_changes_between_members_as_percent_of_their_mean_size": 13.1}, "optB88-vdW against rev-vdW-DF2": {"on_each_member's_sign": {"agree": 8, "disagree": 0}, "on_each_pair's_order": {"agree": 27, "disagree": 1}, "mean_difference": 0.0025, "mean_absolute_difference_as_percent_of_the_mean_size": 2.0, "mean_absolute_difference_in_changes_between_members_as_percent_of_their_mean_size": 17.9}, "RPBE against rev-vdW-DF2": {"on_each_member's_sign": {"agree": 8, "disagree": 0}, "on_each_pair's_order": {"agree": 27, "disagree": 0, "too_close_to_tell": 1}, "mean_difference": 1.47, "mean_absolute_difference_as_percent_of_the_mean_size": 19.7, "mean_absolute_difference_in_changes_between_members_as_percent_of_their_mean_size": 18.5}}}]}